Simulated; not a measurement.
{"material": "amorphous SiO₂/largely crystalline HfO₂ with an oxide layer of Sr, at 3.6×10¹⁴ cations/cm²", "family": "thinner and thicker dipole layers between amorphous silica and largely crystalline hafnia", "design": {"dopant": "Sr", "codopant": null, "share": 50, "cations": 4}, "added_cations_1e14_per_cm2": {"Sr": 3.63}, "method": "Learned potentials made this structure. NEP89 quenched the two films, and PET-MAD relaxed them, and then, with every mass set to 25 u, melted the middle of the stack at 5000 K, held it at 3200 K for 4.5 ps, cooled it to 1400 K in 9 ps and then to 100 K, and relaxed it. r²SCAN at 500 eV (PAW, Γ point, dipole correction) then relaxed it for up to 12 steps, towards 0.12 eV/Å. Atoms tagged 0 stayed where the potentials put them, and those tagged 2 moved as one body. The undoped stacks' and crystalline oxides' values were calculated beforehand in the DFT code, with the same PAW files. A threshold shift is the vacuum step of a blank, which is the same stack with a layer of HfO₂, less this stack's. The blank's layer has as many cations as this one. What HSE06 adds to the blank is taken from a blank with eight. No cell was tested for whether bonds still join the silica to the hafnia.", "check_against_measurements": "At this dose the method failed its check. With La, Al and Y, mean shifts from the blank were 0.165 V off, where predicting no shift gives 0.166, though the three came out in the measured order. From the stack with no layer, which wasn't the check's zero, they were 0.05 V off. The measured values were interpolated or scaled from other doses, and the other elements and quantities are unchecked at this one. Measured with Sr alone, in other stacks: the most negative of five caps of unknown dose (Kirsch et al., Applied Physics Letters, 2008), whose shifts were 0.25 to 0.6 V in size (Sivasubramani et al., VLSI Symposium 2007).", "limits": "There is no silicon channel, gate metal or fixed charge, and the layer was put at the interface by hand. The potentials have no explicit long-range electrostatics. PET-MAD's energies favour large dipoles more than r²SCAN's do, so it probably exaggerates differences between layers. The slab's free faces can set its gap. The melt's height is fixed by an assumed volume for each oxide, which the added thickness mostly repeats.", "note": "This is one small glass. Its step scatters from glass to glass by 0.6 to 1.2 V, depending on the layer, so only the mean of many is a prediction. A state's shares are as the DFT code divides it among the atoms, and another division would give other shares.", "zero_of_the_shifts": "The blank only adds HfO₂ to HfO₂, which should shift nothing, yet its vacuum step lies 0.21 ± 0.05 V from that of the stack with no layer, for an unknown cause. So the zero of these shifts is unsure by about that much, and those from the blank were mostly more negative than the measured ones.", "threshold_shift_of_all_cells_V": {"mean": -0.639, "standard_error": 0.076, "cells": 128, "mean_from_the_stack_with_no_layer": -0.425}, "r2SCAN": {"vacuum_step_hafnia_less_silica_eV": -1.183, "slab_gap_eV": 4.308, "highest_filled_state_shares": {"O": 0.95, "Si": 0.01, "Hf": 0.03, "Sr": 0.01}, "lowest_empty_state_shares": {"O": 0.4, "Si": 0.0, "Hf": 0.6, "Sr": 0.0}, "threshold_shift_V": -0.416, "largest_force_left_eV_per_angstrom": 0.118, "dopants": {"Sr": {"effective_coordination_number": 5.14, "oxygen_bond_angstrom": 2.507, "share_of_its_oxygens_on_Si": 0.52, "share_of_its_oxygens_on_Hf": 0.57}}, "Si_O_Si_bridges": 45, "oxygens_on_one_Si": 6, "O_O_bonds": 0}, "structure_from_the_learned_potentials": {"cell_angstrom": [10.5, 10.5, 28.0], "elements": "O O Si O O Si O Si Si O O O Si O O O O O O O O O O Si O O O O O Si Si O Si Si O O O O Si O O O O Si Si O Si Si Si O O Si Si O Si O O O Si O O O Si O Si O O Si O O O Si O O Hf O O O Hf O Hf O O O O O O Hf O O Hf O O O O O Hf O Hf O Hf O Hf O Hf Hf O Hf Hf Hf O Hf O O Hf O O Hf O Hf O Hf O O O O O O O O Hf Hf O Hf O O O O Hf O Hf O O O O Sr Sr O Sr Sr O O", "tags": "10111001000001111011110001100110010111100010001010000010110100100001101012122121121112211211112112221122221222212121212211221221111211122221121211111111", "positions_angstrom": [[6.598, 7.108, 11.256], [4.267, 9.809, 8.862], [2.391, 1.209, 11.77], [9.542, 3.067, 13.829], [8.549, 0.502, 13.065], [1.011, 0.326, 6.814], [6.202, 9.382, 6.941], [7.393, 0.124, 11.968], [4.406, 6.244, 7.283], [1.91, 1.123, 5.713], [3.037, 5.492, 7.674], [6.726, 3.792, 5.254], [10.164, 8.204, 6.702], [0.994, 6.442, 10.195], [7.001, 2.17, 14.192], [3.774, 0.993, 12.624], [7.945, 5.095, 13.768], [7.624, 4.59, 7.672], [2.363, 8.912, 10.421], [6.008, 10.086, 12.703], [4.274, 3.909, 11.586], [2.717, 0.971, 10.21], [8.337, 10.475, 7.932], [10.288, 6.881, 9.243], [7.386, 8.302, 8.98], [2.241, 3.974, 9.539], [8.019, 9.392, 11.184], [5.408, 3.419, 7.535], [9.9, 5.67, 8.237], [2.1, 8.966, 12.031], [4.493, 10.194, 13.332], [10.489, 1.35, 7.52], [3.357, 1.663, 6.24], [2.76, 3.969, 11.114], [8.288, 2.269, 6.6], [1.906, 2.729, 11.885], [2.297, 5.336, 11.969], [8.579, 3.618, 11.503], [7.706, 7.916, 10.51], [9.252, 4.658, 5.75], [2.946, 2.609, 7.521], [0.332, 9.541, 6.088], [3.563, 8.903, 12.836], [2.288, 4.052, 7.849], [7.985, 3.82, 6.281], [8.599, 2.178, 9.236], [7.714, 2.747, 10.46], [4.647, 9.438, 7.32], [2.774, 10.099, 9.372], [0.233, 6.815, 6.067], [1.908, 10.267, 8.039], [6.268, 4.406, 8.525], [8.918, 1.454, 7.838], [4.84, 5.424, 5.917], [9.05, 4.34, 12.878], [10.433, 8.205, 8.316], [1.466, 10.456, 12.31], [6.556, 3.748, 9.94], [7.622, 9.087, 7.595], [9.146, 7.138, 10.376], [4.16, 0.255, 6.467], [5.475, 5.844, 8.492], [8.521, 1.786, 14.141], [4.175, 7.852, 7.073], [10.364, 5.351, 6.705], [8.543, 8.26, 6.542], [1.026, 4.237, 6.848], [0.949, 6.216, 11.801], [4.67, 0.022, 14.882], [4.233, 2.712, 5.323], [7.008, 1.449, 11.132], [5.255, 3.833, 5.939], [6.601, 3.448, 16.854], [6.767, 0.757, 22.686], [7.05, 2.698, 18.611], [6.77, 4.256, 22.696], [1.516, 0.755, 22.687], [8.2, 0.96, 18.425], [2.811, 9.497, 22.318], [0.5, 9.37, 17.08], [7.204, 5.947, 18.664], [9.537, 2.504, 20.927], [5.659, 0.821, 18.828], [2.953, 3.992, 18.33], [6.244, 7.445, 14.482], [9.208, 7.756, 22.739], [6.815, 6.003, 20.734], [4.626, 4.286, 17.069], [5.609, 4.273, 19.067], [6.812, 9.506, 20.729], [1.86, 5.851, 18.537], [0.412, 0.63, 19.104], [5.856, 6.153, 17.167], [0.552, 6.183, 17.062], [6.816, 2.513, 20.732], [8.495, 9.328, 17.028], [6.802, 5.835, 15.275], [1.564, 6.001, 20.734], [2.814, 2.5, 22.32], [6.768, 7.758, 22.688], [7.108, 9.525, 18.593], [0.547, 4.242, 19.086], [8.063, 9.503, 22.313], [4.284, 9.499, 20.927], [0.15, 0.754, 21.213], [8.064, 2.502, 22.317], [5.695, 7.825, 19.127], [8.064, 6.003, 22.32], [2.812, 5.998, 22.322], [0.149, 7.753, 21.214], [3.957, 7.75, 22.745], [4.391, 0.527, 17.11], [3.962, 4.249, 22.746], [4.128, 2.389, 16.418], [5.398, 7.751, 21.217], [0.427, 7.779, 19.123], [4.286, 6.001, 20.934], [9.823, 0.55, 17.265], [1.516, 7.75, 22.69], [0.153, 4.254, 21.217], [2.942, 7.684, 18.961], [1.85, 9.446, 18.613], [9.208, 0.751, 22.738], [9.535, 9.505, 20.921], [3.366, 6.038, 17.067], [3.956, 0.745, 22.74], [1.566, 2.51, 20.733], [3.249, 9.312, 17.037], [8.295, 4.26, 18.764], [0.496, 2.219, 17.049], [4.397, 7.701, 17.564], [5.403, 4.253, 21.221], [8.352, 6.272, 16.704], [1.654, 2.495, 18.639], [5.049, 4.865, 15.039], [4.289, 2.503, 20.933], [1.562, 9.502, 20.731], [9.212, 4.252, 22.74], [5.398, 0.751, 21.215], [8.239, 7.697, 18.924], [9.733, 7.691, 17.5], [1.519, 4.253, 22.695], [5.806, 9.39, 17.076], [9.536, 6.004, 20.93], [2.899, 0.814, 18.484], [4.881, 6.322, 12.484], [9.718, 4.21, 16.64], [10.251, 5.397, 12.515], [4.855, 2.805, 13.907], [7.118, 9.6, 15.01], [1.221, 7.691, 12.488], [9.043, 1.096, 15.502]]}, "structure_after_r2SCAN": {"cell_angstrom": [10.5, 10.5, 28.0], "elements": "O O Si O O Si O Si Si O O O Si O O O O O O O O O O Si O O O O O Si Si O Si Si O O O O Si O O O O Si Si O Si Si Si O O Si Si O Si O O O Si O O O Si O Si O O Si O O O Si O O Hf O O O Hf O Hf O O O O O O Hf O O Hf O O O O O Hf O Hf O Hf O Hf O Hf Hf O Hf Hf Hf O Hf O O Hf O O Hf O Hf O Hf O O O O O O O O Hf Hf O Hf O O O O Hf O Hf O O O O Sr Sr O Sr Sr O O", "tags": "10111001000001111011110001100110010111100010001010000010110100100001101012122121121112211211112112221122221222212121212211221221111211122221121211111111", "positions_angstrom": [[6.624, 7.151, 11.27], [4.267, 9.809, 8.862], [2.442, 1.23, 11.751], [9.674, 3.073, 13.729], [8.644, 0.52, 12.997], [1.011, 0.326, 6.814], [6.202, 9.382, 6.941], [7.468, 0.143, 11.918], [4.406, 6.244, 7.283], [1.91, 1.123, 5.713], [3.037, 5.492, 7.674], [6.726, 3.792, 5.254], [10.164, 8.204, 6.702], [1.035, 6.481, 10.158], [7.113, 2.244, 14.05], [3.859, 0.992, 12.539], [8.08, 5.121, 13.706], [7.624, 4.59, 7.672], [2.371, 8.933, 10.416], [6.09, 10.076, 12.635], [4.331, 3.918, 11.53], [2.707, 0.998, 10.18], [8.337, 10.475, 7.932], [10.288, 6.881, 9.243], [7.386, 8.302, 8.98], [2.239, 3.973, 9.534], [8.102, 9.416, 11.131], [5.408, 3.419, 7.535], [9.9, 5.67, 8.237], [2.153, 8.995, 12.029], [4.584, 10.206, 13.264], [10.489, 1.35, 7.52], [3.357, 1.663, 6.24], [2.811, 3.978, 11.088], [8.288, 2.269, 6.6], [1.972, 2.753, 11.899], [2.382, 5.372, 11.914], [8.653, 3.653, 11.435], [7.736, 7.932, 10.507], [9.252, 4.658, 5.75], [2.946, 2.609, 7.521], [0.332, 9.541, 6.088], [3.631, 8.919, 12.803], [2.288, 4.052, 7.849], [7.985, 3.82, 6.281], [8.599, 2.178, 9.236], [7.734, 2.774, 10.45], [4.647, 9.438, 7.32], [2.776, 10.115, 9.367], [0.233, 6.815, 6.067], [1.908, 10.267, 8.039], [6.268, 4.406, 8.525], [8.918, 1.454, 7.838], [4.84, 5.424, 5.917], [9.156, 4.35, 12.807], [10.433, 8.205, 8.316], [1.528, 10.483, 12.328], [6.567, 3.765, 9.941], [7.622, 9.087, 7.595], [9.155, 7.119, 10.377], [4.16, 0.255, 6.467], [5.475, 5.844, 8.492], [8.622, 1.822, 14.053], [4.175, 7.852, 7.073], [10.364, 5.351, 6.705], [8.543, 8.26, 6.542], [1.026, 4.237, 6.848], [1.034, 6.247, 11.761], [4.787, 0.059, 14.802], [4.233, 2.712, 5.323], [7.037, 1.478, 11.122], [5.255, 3.833, 5.939], [6.751, 3.449, 16.726], [6.956, 0.779, 22.553], [7.231, 2.718, 18.483], [6.959, 4.278, 22.563], [1.705, 0.777, 22.554], [8.374, 0.974, 18.312], [3.0, 9.519, 22.185], [0.667, 9.396, 16.944], [7.384, 5.964, 18.543], [9.726, 2.527, 20.794], [5.836, 0.845, 18.711], [3.116, 4.018, 18.212], [6.342, 7.469, 14.432], [9.398, 7.779, 22.606], [7.004, 6.025, 20.602], [4.776, 4.307, 16.97], [5.788, 4.289, 18.937], [7.001, 9.528, 20.596], [2.021, 5.884, 18.405], [0.583, 0.653, 18.963], [6.01, 6.158, 17.069], [0.718, 6.206, 16.931], [7.005, 2.535, 20.6], [8.658, 9.35, 16.903], [6.934, 5.855, 15.191], [1.753, 6.023, 20.602], [3.003, 2.522, 22.187], [6.957, 7.78, 22.555], [7.278, 9.541, 18.47], [0.72, 4.264, 18.94], [8.252, 9.525, 22.18], [4.473, 9.521, 20.794], [0.339, 0.776, 21.08], [8.253, 2.525, 22.184], [5.879, 7.847, 18.986], [8.253, 6.026, 22.187], [3.002, 6.02, 22.189], [0.338, 7.776, 21.081], [4.146, 7.773, 22.612], [4.548, 0.56, 17.019], [4.151, 4.271, 22.614], [4.259, 2.414, 16.312], [5.587, 7.773, 21.084], [0.611, 7.796, 18.98], [4.475, 6.023, 20.801], [9.985, 0.571, 17.145], [1.705, 7.772, 22.557], [0.342, 4.276, 21.084], [3.123, 7.71, 18.83], [2.016, 9.468, 18.48], [9.397, 0.773, 22.605], [9.724, 9.527, 20.788], [3.524, 6.063, 16.934], [4.145, 0.768, 22.607], [1.755, 2.532, 20.6], [3.412, 9.343, 16.925], [8.472, 4.279, 18.621], [0.678, 2.227, 16.907], [4.563, 7.727, 17.434], [5.592, 4.275, 21.088], [8.507, 6.291, 16.571], [1.824, 2.52, 18.51], [5.174, 4.895, 14.922], [4.478, 2.525, 20.8], [1.751, 9.524, 20.598], [9.401, 4.274, 22.607], [5.587, 0.773, 21.082], [8.428, 7.714, 18.798], [9.9, 7.715, 17.37], [1.708, 4.275, 22.562], [5.97, 9.425, 16.959], [9.725, 6.026, 20.798], [3.069, 0.839, 18.384], [4.914, 6.323, 12.496], [9.904, 4.225, 16.494], [10.356, 5.404, 12.465], [4.925, 2.812, 13.838], [7.26, 9.616, 14.914], [1.279, 7.711, 12.48], [9.119, 1.151, 15.427]]}, "run_times": ["melt and quench of 2 cells with the learned potential PET-MAD, 64 runs (152 atoms): 2,214 to 6,472 s each on 4 vCPUs (AMD EPYC, Intel Xeon).", "r²SCAN relaxation, 128 runs (152 atoms): 79 to 532 s each on 16 vCPUs (AMD EPYC, Intel Xeon).", "HSE06 single point, 4 runs (152 atoms): 392 to 471 s each on 16 vCPUs (AMD EPYC)."]}